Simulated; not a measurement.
{"formula": "Ni2MnGa", "space_group": "Fm-3m", "property": "relaxed structure and ground state", "method": {"name": "vdW-DF-cx", "program": "VASP 6.6.1", "in_general": "The crystal is relaxed with density functional theory in VASP, a plane-wave PAW code, using vdW-DF-cx, a nonlocal van der Waals functional, with spin. DFT starts from a learned potential's guess (PET-MAD or PET-OMat) where that lies near the starting structure, and from the starting structure too where the guess goes far. A few collinear magnetic orders are tried wherever a moment survives, and the relaxation keeps the starting symmetry unless such an order lowers it. All this is at 0 K, for perfectly ordered crystals, without zero-point energy, spin–orbit coupling or a Hubbard U. VASP gives the energies, forces and stresses, and our own optimiser moves the atoms and the cell, with the stress corrected for the finite cutoff.", "caveats": ["This functional's exchange is a GGA's, which makes a magnetic insulator's gap far too narrow, or closes it. In our test rev-vdW-DF2 gave NiCl₂ 1.0 eV, where HSE06 gave 4.2."]}, "notes": ["This functional's exchange is a GGA's, which makes a magnetic insulator's gap far too narrow, or closes it. In our test rev-vdW-DF2 gave NiCl₂ 1.0 eV, where HSE06 gave 4.2."], "values": {"volume_Å3_per_atom": 11.77, "density_g_per_cm3": 8.54, "formation_energy_eV_per_atom": -0.283, "band_gap_eV": 0.0, "magnetic_order": "ferromagnetic", "net_spin_moment_μB_per_formula_unit": 4.04, "largest_atomic_spin_moment_μB": 3.25}, "structure": {"cell": {"a": 5.732}, "sites": [["Ni", "8c", 0.25, 0.25, 0.25], ["Mn", "4a", 0, 0, 0], ["Ga", "4b", 0.5, 0.5, 0.5]], "relaxed_in": "vdW-DF-cx", "starting_structure": "a calculated one from the Materials Project", "before_relaxation": {"space_group": "Fm-3m", "cell": {"a": 5.768}, "sites": [["Ni", "8c", 0.25, 0.25, 0.25], ["Mn", "4a", 0, 0, 0], ["Ga", "4b", 0.5, 0.5, 0.5]]}}, "notes_on_the_results": {"notes": ["Relaxed Ni₂MnGa: space group Fm-3m, 4 atoms in the primitive cell, 11.77 Å³ per atom, 8.54 g/cm³", "Neighbours: Ni has 4 Mn at 2.48 Å, 4 Ga at 2.48 Å and 6 Ni at 2.87 Å. Mn has 8 Ni at 2.48 Å and 6 Ga at 2.87 Å. Ga has 8 Ni at 2.48 Å and 6 Mn at 2.87 Å.", "Formation energy: −0.283 eV per atom, from ferromagnetic fcc Ni (space group Fm-3m), antiferromagnetic fcc Mn (space group Fm-3m, not its usual form) and α-Ga (space group Cmce).", "Magnetism: ferromagnetic, with a net moment of 4.04 μB per formula unit (μ₀M = 1.001 T). The moments within atomic spheres, whose radii are about 0.4 of each atom's shortest bond and so grow with it, are Ni 0.37, Mn 3.25, Ga −0.03 μB.", "This is the lowest state found from six collinear starts. On the structure relaxed from parallel spins, rougher runs with fewer k-points give the states these energies in meV per Mn, by the share of Mn–Mn pairs that are opposed: parallel, 0; 1/4 at 4.05 Å and half at 5.73 Å, +43; 2/3 at 4.05 Å and 1/3 at 5.73 Å, +55; half at 4.05 Å and all at 5.73 Å, +62. With each relaxed and with the full k-points, the best other state of short period lies 66 meV per Mn higher. An order that turns over less often, as with two layers up and two down, or unevenly, as with one spin in four, lies closer to parallel spins, at +43 meV per Mn in the rougher runs, but isn't counted as the best other state. At least one more order whose period is longer than the shortest in its direction lies closer too, and isn't counted either. The list leaves out further states, from +82 up.", "Band gap (vdW-DF-cx): none, so it is a metal. The density of states at the Fermi level, averaged over about 0.1 eV, is 0.63 per eV per atom. Its spin polarisation is 29%, in favour of the minority spin."]}, "run_times": {"this_calculation": ["VASP, vdW-DF-cx single point, 6 runs (spin-polarised): from 16 s (4 atoms, 5×5×5 k-mesh, light settings) to 2.2 min (8 atoms, 500 k-points) on 16 vCPUs, summing to 6.0 min.", "VASP, vdW-DF-cx single point, 2 runs (16 atoms, 128 k-points, spin-polarised, light settings): 3.2 to 5.8 min each on 32 vCPUs.", "The learned potential PET-OMat, finite-difference Hessian to precondition DFT's relaxation, 3 runs: from 10 s (8 atoms) to 11 s (4 atoms) on 4 vCPUs (AMD EPYC), summing to 32 s.", "VASP, vdW-DF-cx relaxation, 3 runs (spin-polarised, 3 steps): from 69 s (4 atoms, 432 k-points) to 7.6 min (8 atoms, 500 k-points) on 16 vCPUs (AMD EPYC), summing to 10 min.", "VASP, vdW-DF-cx single point with band energies (4 atoms, 13×13×13 k-mesh, bands at 96 k-points, spin-polarised): 73 s on 16 vCPUs (Intel Xeon).", "Together these used 9.5 vCPU-hours."]}}